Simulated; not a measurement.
{"formula": "Rb2CuCl7", "space_group": "I4/mmm", "property": "orbital make-up of the electronic states", "method": {"name": "r²SCAN+rVV10, with Löwdin's projections of the states", "program": "our DFT code", "known_error": "In our tests on 61 crystals, our DFT code and VASP agreed within 0.05 eV on a centre and 1 point on a share nine times in ten, but another choice of orbitals often changes a share by 10 to 60% of itself, and typically moves a centre by 0.1 eV, or by 0.3 for an early metal's d and 0.7 for a metal's p."}, "notes": ["Our DFT code projects the states on free atoms' orbitals, made orthogonal by Löwdin's method, and our own script averages over energy, so counts and shares are approximate.", "A shell's centre is the mean energy of the middle 80% of its filled states, over all its element's atoms, and its marks are the means around their 10% and 90% points. Its count includes its share of the bonds, so a formally empty shell has one too.", "Energies are from the valence-band top, and states are counted down to −12 eV, or −17 for Rb 4p and Cl 3p. A shell may have gaps between its marks, so its centre is a mean and needn't be a level. Weight in a distant band can pull a mark far out, and the centre too.", "The shares of the highest filled and the lowest empty state are means over any states that are degenerate with them. Those within 0.3 eV can differ, since a flatter band nearby can outweigh that state.", "The rest of the states lies in shells that aren't named, such as most elements' outer s, or in no orbital, as between the atoms. Most metals' empty p shells aren't projected on, so their neighbours' counts and shares take in part of that weight.", "These states are calculated without spin–orbit coupling, which would split Rb 4p.", "The remaining notes are on the crystal's structure and ground state.", "DFT overbinds the Cl₃⁻ ion. In our test of the free ion, Cl⁻ and Cl₂ bind by 1.07 eV in CCSD(T), but by 1.50 in r²SCAN and 1.29 in HSE06. So a crystal that holds it can seem more stable than it is, by about that difference for each ion. In our tests on three salts of Br₃⁻ and I₃⁻, which are measured from the solid halogens, r²SCAN and HSE06 differed by under 0.1 eV, against 0.6 to 0.7 for those of F₃⁻.", "r²SCAN+rVV10 puts Cu's and Ag's filled d levels too high, so such a compound's gap is typically 1 to 2 eV too narrow, and can close."], "caution": "The crystal's structure or ground state is in some doubt; see the notes after the results.", "structure": {"cell": {"a": 7.305, "c": 10.156}, "sites": [["Rb", "4d", 0, 0.5, 0.25], ["Cu", "2a", 0, 0, 0], ["Cl", "2b", 0, 0, 0.5], ["Cl", "4e", 0, 0, 0.2756], ["Cl", "8h", 0.2109, 0.2109, 0]], "relaxed_in": "r²SCAN+rVV10", "starting_structure": "a calculated one from the Alexandria database"}, "values": {"filled_shells": {"Rb 4p": {"electrons_per_atom": 6.0, "centre_eV": -8.95, "lower_mark_eV": -9.0, "upper_mark_eV": -8.9}, "Cu 3d": {"electrons_per_atom": 9.3, "centre_eV": -2.62, "lower_mark_eV": -4.1, "upper_mark_eV": -0.9}, "Cl 3p": {"electrons_per_atom": 5.4, "centre_eV": -1.76, "lower_mark_eV": -4.4, "upper_mark_eV": -0.3}}, "shares_within_0.3_eV_of_the_valence_band_top_percent": {"Cl 3p": 94, "Cu 3d": 4, "the rest": 2}, "shares_within_0.3_eV_of_the_conduction_band_bottom_percent": {"Cl 3p": 68, "Cu 3d": 29, "the rest": 3}, "shares_of_the_highest_filled_state_percent": {"Cl 3p": 98, "the rest": 2}, "shares_of_the_lowest_empty_state_percent": {"Cl 3p": 64, "Cu 3d": 33, "the rest": 3}}, "ground_state": {"method": "r²SCAN+rVV10", "program": "our DFT code", "energy_above_hull_meV_per_atom": 21, "magnetic_order": "none"}, "notes_on_the_results": {"notes": ["The highest energy at which Rb 4p holds most of the states is −8.89 eV, and the next band begins 3.50 eV above that.", "The remaining notes are on the crystal's structure and ground state.", "Another structure of this formula, one built by analogy with a form of Rb₂AgCl₇, in space group C2/m, lies 5 meV per atom below the crystal."]}, "run_times": {"this_property": ["Our DFT code, r²SCAN+rVV10 single point with density of states (10 atoms, 5×5×5 k-mesh, 11×11×11 k-mesh for the density of states): 16 s on 16 vCPUs (Intel Xeon)."]}}